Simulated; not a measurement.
{"formula": "Ba4AlIr2O10", "space_group": "Cmc2_1", "property": "band gap", "method": {"name": "HSE06, without phonons or spin–orbit coupling", "program": "The DFT code (and the DFT code for the ground state's spin–orbit coupling)", "known_error": "We have no test on such magnets, and in our tests on 44 magnetic insulators of 3d metals HSE06 missed the measured gap by 0.7 eV on average."}, "notes": ["Whether the gap is direct is judged in the zone of the magnetic cell, which is twice as large as the crystal's primitive cell and folds its bands.", "In our tests on eight semiconductors of Ru or Ir, HSE06's gaps were 0.3 eV wider than measured on average, and r²SCAN's were the nearer in six.", "Spin–orbit coupling, which is left out, may change this gap.", "An atomic sphere holds only a third to three quarters of a 4d or 5d ion's spin.", "The remaining notes are on the crystal's structure and ground state.", "r²SCAN can choose the wrong magnetic order, or give one to a crystal that really has none."], "caution": "Some of these results are doubtful; see the notes after them.", "structure": {"cell": {"a": 5.701, "b": 13.423, "c": 12.948}, "sites": [["Ba", "4a", 0, 0.0051, 0], ["Ba", "4a", 0, 0.2113, 0.2406], ["Ba", "4a", 0, 0.29, 0.522], ["Ba", "4a", 0, 0.4886, 0.7662], ["Al", "4a", 0, 0.3871, 0.0378], ["Ir", "4a", 0, 0.1313, 0.7335], ["Ir", "4a", 0, 0.246, 0.8858], ["O", "4a", 0, 0.0138, 0.2255], ["O", "4a", 0, 0.2081, 0.0322], ["O", "4a", 0, 0.2879, 0.733], ["O", "4a", 0, 0.4812, 0.5433], ["O", "8b", 0.2179, 0.3546, 0.9253], ["O", "8b", 0.2303, 0.1348, 0.8498], ["O", "8b", 0.2468, 0.3631, 0.1309]], "relaxed_in": "r²SCAN", "starting_structure": "a calculated one from the Materials Project"}, "values": {"band_gap_eV": 1.18, "gap_type": "indirect, but nearly direct", "least_direct_gap_eV": 1.19, "band_gap_with_spin_orbit_eV": null, "sizes_of_the_largest_moments_within_atomic_spheres_μB": {"Ir": 0.57, "O": 0.13}}, "ground_state": {"method": "r²SCAN", "program": "The DFT code, and the DFT code for spin–orbit coupling, in r²SCAN's locally collinear form", "energy_above_hull_meV_per_atom": 20, "band_gap_eV": 0.11, "band_gap_with_spin_orbit_eV": 0.13, "magnetic_order": "antiferromagnetic"}, "notes_on_the_results": {"notes": ["HSE06 can hold up moments and open a false gap in a compound of a 4d or 5d metal that is really a metal, as many ruthenates and molybdates are.", "HSE06 with spin–orbit coupling isn't set up here for magnets. The change that the coupling makes in r²SCAN would leave a gap of 1.19 eV, but what it does to this partly filled shell there needn't hold in HSE06.", "The remaining notes are on the crystal's structure and ground state.", "The two runs' gaps are 0.13 eV with the coupling and 0.12 eV without it. The gap with the coupling is given as it stands, so its difference from the ground state's own gap includes the change of PAW data. With the coupling, single spins ended up to 76° from their starting order and axis, so its changes include that.", "With spin–orbit coupling, Ir's spin density can point many ways within each atom, and r²SCAN has no unique form for that. The run with it takes the locally collinear form, which follows the spin's direction at each point. The gap and Ir's spin can depend strongly on that choice, and on the code. The projected form, which is the DFT code's default and takes only the spin along one axis, tends to give narrower gaps, and the multicollinear form wider ones. None is known to be the most accurate."]}, "run_times": {"this_property": ["HSE06 single point with band energies, 2 runs (68 atoms, 6 k-points, spin-polarised): 2.5 min (bands at 3 k-points) and 7.5 min (bands at 5 k-points) on 32 vCPUs."]}}